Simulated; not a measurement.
{"formula": "YCuGa3", "space_group": "I-4m2", "property": "electric field gradients and quadrupole couplings", "method": {"name": "r²SCAN", "program": "dft", "known_error": "In our tests on 74 crystals, 83 quadrupole couplings of various elements lay typically 10% from the measured ones, and within 25% four times in five, though small ones can be far off."}, "notes": ["The gradients are for atoms at rest. Vzz is the tensor's principal value of largest size. A coupling is the size of eQVzz/h, for the isotope's tabulated quadrupole moment Q (Stone, IAEA, INDC(NDS)-0833, 2021). A site's number counts its element's sites in the structure's order."], "caution": "Some of these results are doubtful; see the notes after them.", "structure": {"cell": {"a": 4.056, "c": 10.64}, "sites": [["Y", "2a", 0, 0, 0], ["Cu", "2c", 0, 0.5, 0.25], ["Ga", "2d", 0, 0.5, 0.75], ["Ga", "4e", 0, 0, 0.386]], "relaxed_in": "r²SCAN", "starting_structure": "a calculated one from the Materials Project"}, "values": {"sites": {"Y": {"Vzz_1e21_V_per_m2": 3.27, "asymmetry": 0.0}, "Cu": {"Vzz_1e21_V_per_m2": -2.36, "asymmetry": 0.0, "Vzz_axis": "along c", "isotope": "63Cu", "quadrupole_coupling_size_MHz": 12.5, "highest_NQR_line_MHz": 6.27}, "Ga1": {"Vzz_1e21_V_per_m2": -3.43, "asymmetry": 0.0, "isotope": "69Ga", "quadrupole_coupling_size_MHz": 14.2, "highest_NQR_line_MHz": 7.09}, "Ga2": {"Vzz_1e21_V_per_m2": -1.37, "asymmetry": 0.8, "isotope": "69Ga", "quadrupole_coupling_size_MHz": 5.66, "highest_NQR_line_MHz": 3.12}}}, "ground_state": {"method": "r²SCAN", "program": "dft", "energy_above_hull_meV_per_atom": 11, "magnetic_order": "none"}, "notes_on_the_results": {"notes": ["By Löwdin's projections, Cu's d orbitals hold 9.70 electrons, and dxy + dx²−y² − (dxz + dyz)/2 − dz² is +0.02, with z along the axis of Vzz. These counts move charge from anions to cations, so they compare only between sites with like neighbours, and to about 0.03 electron. A positive imbalance makes Vzz more positive, but uneven p orbitals, which aren't counted, often outweigh it.", "At Y, Ga1 and Ga2, a coarser mesh of k-points may change the gradient by up to a quarter, or by 0.04 × 10²¹ V/m² where it is small.", "Where the asymmetry is near 1, Vzz's sign and axis say little.", "The remaining notes are on the crystal's structure and ground state.", "The crystal lies 11 meV per atom above another structure of this formula, one built by analogy with a form of SmCuGa₃, in space group I4mm."]}, "run_times": {"this_property": ["r²SCAN single point with electric field gradients, 2 runs (5 atoms): 24 s (2,048 k-points) and 43 s (4,608 k-points) on 4 vCPUs (AMD EPYC).", "r²SCAN single point (5 atoms, 972 k-points): 16 s on 4 vCPUs (AMD EPYC).", "Together these used 5.5 vCPU-minutes."]}}